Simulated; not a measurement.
{"formula": "Sr2Rh4SbAs3", "space_group": "P-4m2", "property": "electric field gradients and quadrupole couplings", "method": {"name": "r²SCAN", "program": "dft", "known_error": "In our tests on 74 crystals, none a known magnet or with a U, 83 quadrupole couplings lay typically 10% from the measured ones, but small ones can be far off, and in four salts with nearly degenerate d orbitals Fe's Mössbauer splittings were mostly 1.6 to 3 times too large."}, "notes": ["The gradients are for atoms at rest. Vzz is the tensor's principal value of largest size. A coupling is the size of eQVzz/h, for the isotope's tabulated quadrupole moment Q (Stone, IAEA, INDC(NDS)-0833, 2021). A site's number counts its element's sites in the structure's order.", "Spin–orbit coupling is left out, which can move the gradients at and beside Sb. In our tests it moved some heavy elements' by next to nothing, and Bi's in Bi₂Se₃ by over half.", "The gradients are those of the magnetic state, whose order, uneven filling of the orbitals or slight distortion can give a site a gradient or an asymmetry that the structure's symmetry forbids. Where it makes a site's atoms differ, the largest is given. An NQR line leaves out the hyperfine field of that order, which would split it.", "The remaining notes are on the crystal's structure and ground state.", "The magnetic orders were compared without spin–orbit coupling, which is strong on Rh, and can change which is lowest."], "caution": "Some of these results are doubtful; see the notes after them.", "values": {"sites": {"Sr": {"Vzz_1e21_V_per_m2": 1.36, "asymmetry": 0.77, "isotope": "87Sr", "quadrupole_coupling_size_MHz": 10.1, "highest_NQR_line_MHz": 1.59}, "Rh1": {"Vzz_1e21_V_per_m2": -1.81, "asymmetry": 0.0}, "Rh2": {"Vzz_1e21_V_per_m2": -1.65, "asymmetry": 0.0}, "Rh3": {"Vzz_1e21_V_per_m2": -3.55, "asymmetry": 0.03}, "Sb": {"Vzz_1e21_V_per_m2": -21.8, "asymmetry": 0.0, "isotope": "121Sb", "quadrupole_coupling_size_MHz": 287, "highest_NQR_line_MHz": 86.0}, "As1": {"Vzz_1e21_V_per_m2": -12.1, "asymmetry": 0.0, "Vzz_axis": "along c", "isotope": "75As", "quadrupole_coupling_size_MHz": 91.4, "highest_NQR_line_MHz": 45.7}, "As2": {"Vzz_1e21_V_per_m2": -3.23, "asymmetry": 0.01, "Vzz_axis": "along c (towards a neighbouring Rh)", "isotope": "75As", "quadrupole_coupling_size_MHz": 24.3, "highest_NQR_line_MHz": 12.1}}}, "structure": {"cell": {"a": 4.381, "c": 10.196}, "sites": [["Sr", "2g", 0, 0.5, 0.2464], ["Rh", "1a", 0, 0, 0], ["Rh", "1b", 0.5, 0.5, 0], ["Rh", "2g", 0, 0.5, 0.6317], ["Sb", "1c", 0.5, 0.5, 0.5], ["As", "1d", 0, 0, 0.5], ["As", "2g", 0, 0.5, 0.8753]], "relaxed_in": "r²SCAN", "starting_structure": "a calculated one from the Alexandria database"}, "ground_state": {"method": "r²SCAN", "program": "dft", "energy_above_hull_meV_per_atom": 70, "magnetic_order": "ferromagnetic", "kind_of_order_is_decided_in_this_method": false}, "notes_on_the_results": {"notes": ["By Löwdin's projections, As1's p orbital along the axis of Vzz holds 1.29 electrons, and the two across it 1.09 each on average; As2's p orbital along the axis of Vzz holds 1.19 electrons, and the two across it 1.17 each on average. These counts move charge from anions to cations, so they compare only between sites with like neighbours, and to about 0.03 electron. In our tests such counts followed large changes of a gradient, but not always those of about 10%.", "At Sr, Rh1, Rh2, Rh3 and Sb, a coarser mesh of k-points may change the gradient by up to a quarter, or by 0.04 × 10²¹ V/m² where it is small.", "The remaining notes are on the crystal's structure and ground state.", "The magnetic order is undecided, since the lowest states are too close to rank with confidence. DFT often gives a metal weak moments that the real one lacks, so this one's may not be real."]}, "run_times": {"this_property": ["r²SCAN single point with electric field gradients, 2 runs (10 atoms, spin-polarised): 51 s (968 k-points) and 1.8 min (2,028 k-points) on 16 vCPUs (AMD EPYC).", "r²SCAN single point (10 atoms, 512 k-points, spin-polarised): 25 s on 16 vCPUs (AMD EPYC).", "Together these used 49 vCPU-minutes."]}}